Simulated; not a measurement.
{"formula": "La2Pd5Sb3", "space_group": "Cmc2_1", "property": "plasma frequency and Fermi velocity", "method": {"name": "r²SCAN", "program": "The DFT code and BoltzTraP2 26.3.1", "known_error": "In our tests on 28 metals, its plasma frequencies missed the measured ones by 13% in the median and were mostly too high, most of all in the magnets Fe and FeSn, at 1.7 and 2.6 times the measured."}, "notes": ["BoltzTraP2 interpolated the bands from 611 irreducible k-points. The sums over the Fermi surface are at 300 K, without spin–orbit coupling. The plasma frequency is Drude's, unscreened. All electrons are taken to have one mean free path λ, which isn't calculated. Correlations that make electrons heavier are left out."], "caution": "The crystal's structure or ground state is in some doubt; see the notes after the results.", "values": {"plasma_frequency_eV": 2.41, "rms_fermi_velocity_1e5_m_per_s": 3.36, "resistivity_times_mean_free_path_1e-16_ohm_m2": 32.9, "lowest_plasma_frequency_eV": 1.29, "highest_plasma_frequency_eV": 3.48, "resistivity_times_mean_free_path_along_best_axis_1e-16_ohm_m2": 17.1, "resistivity_times_mean_free_path_along_worst_axis_1e-16_ohm_m2": 78.2}, "structure": {"cell": {"a": 4.52, "b": 24.932, "c": 7.706}, "sites": [["La", "4a", 0, -0.0036, 0.0278], ["La", "4a", 0, 0.3345, 0], ["Pd", "4a", 0, 0.1143, 0.8612], ["Pd", "4a", 0, 0.2089, 0.1201], ["Pd", "4a", 0, 0.2294, 0.7352], ["Pd", "4a", 0, 0.3684, 0.5692], ["Pd", "4a", 0, 0.4584, 0.7904], ["Sb", "4a", 0, 0.1075, 0.2583], ["Sb", "4a", 0, 0.274, 0.4199], ["Sb", "4a", 0, 0.4341, 0.2658]], "relaxed_in": "r²SCAN", "starting_structure": "a calculated one from the Alexandria database"}, "ground_state": {"method": "r²SCAN", "program": "dft", "energy_above_hull_meV_per_atom": 53, "magnetic_order": "none"}, "notes_on_the_results": {"notes": ["The plasma frequency is 3.48 eV along a, 1.91 along c and 1.29 along b, with a root mean square of 2.41. On their own k-mesh, these sums have 0.43 states per eV and atom at the Fermi level.", "The resistivity times λ is 17.1 × 10⁻¹⁶ Ω m² along a, 50.4 along c and 78.2 along b, with a harmonic mean of 32.9.", "The remaining notes are on the crystal's structure and ground state.", "The crystal's relaxation moved far from the starting structure."]}, "run_times": {"this_property": ["r²SCAN single point with band energies, 7 runs (20 atoms, 135 k-points): from 42 s (bands at 43 k-points) to 5.7 min (bands at 611 k-points) on 16 vCPUs, summing to 20 min.", "BoltzTraP2, band interpolation and Boltzmann transport, 4 runs (20 atoms, 8 bands): from 3 s (43 irreducible k-points) to 5 s (611 irreducible k-points) on 4 vCPUs (AMD EPYC), summing to 16 s.", "Together these used 5.4 vCPU-hours."]}}